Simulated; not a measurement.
{"formula": "AgIBr2", "space_group": "C2/m", "property": "band gap", "method": {"name": "HSE06, without phonons or spin–orbit coupling, but for the values that name the coupling", "program": "dft", "known_error": "In our tests on 80 compounds of Cu or Ag, HSE06 missed the measured gap by 0.35 eV on average, and was usually too narrow."}, "notes": ["The change that spin–orbit coupling makes to the gap is from HSE06 made self-consistent with it.", "Coordinates of k are in the reciprocal axes of the conventional cell."], "values": {"band_gap_eV": 1.33, "gap_type": "indirect", "valence_top_at": "zone-boundary point k = (1, 0, −0.5)", "conduction_bottom_at": "zone-boundary point k = (1, 0, 0)", "least_direct_gap_eV": 1.39, "least_direct_gap_at": "zone-boundary point k = (0, 0, 0.5)", "band_gap_with_spin_orbit_eV": 1.31, "least_direct_gap_with_spin_orbit_eV": 1.36}, "structure": {"cell": {"a": 7.364, "b": 4.147, "c": 7.941, "beta": 91.53}, "sites": [["Ag", "2a", 0, 0, 0], ["I", "2d", 0, 0.5, 0.5], ["Br", "4i", 0.3371, 0, 0.1863]], "relaxed_in": "r²SCAN+rVV10", "starting_structure": "a calculated one from the Alexandria database"}, "ground_state": {"method": "r²SCAN+rVV10", "program": "dft", "energy_above_hull_meV_per_atom": 21, "band_gap_eV": 0.6, "band_gap_with_spin_orbit_eV": 0.58, "magnetic_order": "none"}, "run_times": {"this_property": ["HSE06 single point with band energies, 2 runs (4 atoms): 7 s (36 k-points, bands at 2 k-points) and 11 s (144 k-points, bands at 5 k-points) on 16 vCPUs.", "HSE06+SOC single point with band energies (4 atoms, 36 k-points, bands at 2 k-points): 35 s on 16 vCPUs (Intel Xeon).", "Together these used 14 vCPU-minutes."]}}